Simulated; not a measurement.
{"formula": "Ba8Pt3Au", "space_group": "R-3m", "property": "orbital make-up of the electronic states", "method": {"name": "r²SCAN+rVV10, with Löwdin's projections of the states", "program": "our DFT code", "known_error": "In our tests on 61 crystals, our DFT code and VASP agreed within 0.05 eV on a centre and 1 point on a share nine times in ten, but another choice of orbitals often changes a share by 10 to 60% of itself, and typically moves a centre by 0.1 eV, or by 0.3 for an early metal's d and 0.7 for a metal's p."}, "notes": ["Our DFT code projects the states on free atoms' orbitals, made orthogonal by Löwdin's method, and our own script averages over energy, so counts and shares are approximate.", "A shell's centre is the mean energy of the middle 80% of its filled states, over all its element's atoms, and its marks are the means around their 10% and 90% points. Its count includes its share of the bonds, so a formally empty shell has one too.", "Energies are from the Fermi level, and states are counted down to −12 eV, or −17 for Ba 5p. A shell may have gaps between its marks, so its centre is a mean and needn't be a level. Weight in a distant band can pull a mark far out, and the centre too.", "Densities of states are of both spins, and are converged to about 5%, except beside narrow peaks and in dips. Those at the Fermi level are averaged over about 0.1 eV, so beside a steep edge they take in its tail.", "The rest of the states lies in shells that aren't named, such as most elements' outer s, or in no orbital, as between the atoms. Most metals' empty p shells aren't projected on, so their neighbours' counts and shares take in part of that weight.", "The empty d shell of Ba is projected on for the shares, and not for the counts.", "The d shell of Ba is wide enough to take in part of the neighbours' states, so its weight at the Fermi level can be too high.", "These states are calculated without spin–orbit coupling, which would split Au 5d, Ba 5p and Pt 5d."], "structure": {"cell": {"a": 9.189, "c": 22.343}, "sites": [["Ba", "6c", 0, 0, 0.2423], ["Ba", "18h", 0.1609, 0.8391, 0.0909], ["Pt", "9d", 0.5, 0, 0.5], ["Au", "3b", 0, 0, 0.5]], "relaxed_in": "r²SCAN+rVV10", "starting_structure": "a calculated one from the Alexandria database"}, "values": {"filled_shells": {"Ba 5p": {"electrons_per_atom": 6.0, "centre_eV": -14.27, "lower_mark_eV": -14.5, "upper_mark_eV": -14.1}, "Pt 5d": {"electrons_per_atom": 9.5, "centre_eV": -3.06, "lower_mark_eV": -3.3, "upper_mark_eV": -2.9}, "Au 5d": {"electrons_per_atom": 9.8, "centre_eV": -4.98, "lower_mark_eV": -5.1, "upper_mark_eV": -4.9}}, "states_at_the_fermi_level_per_eV_per_atom": 0.69, "mean_states_per_eV_per_atom_in_ranges_from_the_fermi_level": {"−1.5 to 0 eV": 0.49, "−0.3 to 0 eV": 0.5, "0 to 0.3 eV": 0.91, "0 to 1.5 eV": 1.27}, "shares_at_the_fermi_level_percent": {"Ba 5d": 66, "Pt 5d": 2, "the rest": 32}, "states_at_the_fermi_level_per_eV_per_atom_of_its_element": {"Ba 5d": 0.69, "Pt 5d": 0.042, "Au 5d": 0.017}}, "ground_state": {"method": "r²SCAN+rVV10", "program": "our DFT code", "energy_above_hull_meV_per_atom": 7, "magnetic_order": "none"}, "notes_on_the_results": {"notes": ["Within 1.5 eV of the Fermi level the density of states, per eV and atom and averaged over about 0.1 eV, is highest (2.70) at the upper end of that range. Within 1.5 eV of the Fermi level it is lowest (0.094) at the lower end of that range."]}, "run_times": {"this_property": ["Our DFT code, r²SCAN+rVV10 single point with density of states, 2 runs (12 atoms, 5×5×5 k-mesh, 9×9×9 k-mesh for the density of states): 41 s each on 16 vCPUs (AMD EPYC).", "Of these, the runs added for the analysis of the shells (methods run: r²SCAN+rVV10) used 11 vCPU-minutes.", "Of these, the runs added for the analysis of the Fermi level (methods run: r²SCAN+rVV10) used 11 vCPU-minutes.", "A calculation may also rest on runs that weren't added for it."]}}